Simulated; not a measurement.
{"formula": "C24H34O6", "space_group": "C2", "property": "spin–orbit splittings at the band edges", "method": {"name": "r²SCAN with spin–orbit coupling", "program": "dft", "known_error": "In our tests on 11 semiconductors with no atom heavier than tellurium, r²SCAN's split-off energies were typically 5% under the measured ones (in Carrier and Wei, arXiv:cond-mat/0403409), while its gaps are usually too narrow, and its spin splittings have had only one test against measurement (Sakano et al., arXiv:1205.3005)."}, "notes": ["The bands, and so the gap, were made self-consistent with spin–orbit coupling, with no atom moved.", "Coordinates of k are in the reciprocal axes of the conventional cell.", "The remaining notes are on the crystal's structure and ground state.", "In a crystal of molecules, the gap in r²SCAN+rVV10 was typically 35 to 45% narrower than by G₀W₀ in our tests."], "values": {"r²SCAN_gap_without_the_coupling_eV": 4.0, "r²SCAN_gap_with_the_coupling_eV": 4.0, "valence_top_at": "near k = (0.92, 0.42, −0.5)", "conduction_bottom_at": "Γ", "valence_spin_splitting_meV": 0, "conduction_spin_splitting_meV": 0, "conduction_spin_splitting_coefficient_α_eV_Å": "under 0.05"}, "structure": {"cell": {"a": 21.9, "b": 5.231, "c": 10.702, "beta": 116.99}, "sites": [["C", "4c", 0.0395, 0.0113, 0.0344], ["C", "4c", 0.0664, 0.0456, 0.9274], ["C", "4c", 0.0724, 0.3184, 0.7622], ["C", "4c", 0.0709, 0.7673, 0.1197], ["C", "4c", 0.1076, 0.5, 0.4721], ["C", "4c", 0.1476, 0.779, 0.2062], ["C", "4c", 0.1788, 0.9605, 0.3111], ["C", "4c", 0.1894, 0.6036, 0.1817], ["C", "4c", 0.2089, 0.298, 0.6361], ["C", "4c", 0.2245, 0.7718, 0.8712], ["C", "4c", 0.2499, 0.9709, 0.3892], ["C", "4c", 0.2397, 0.1102, 0.7406], ["H", "4c", 0.0611, 0.5133, 0.7217], ["H", "4c", 0.0475, 0.8922, 0.8481], ["H", "4c", 0.049, 0.1823, 0.675], ["H", "4c", 0.047, 0.7305, 0.1882], ["H", "4c", 0.057, 0.1759, 0.1054], ["H", "4c", 0.058, 0.6043, 0.0483], ["H", "4c", 0.0528, 0.4715, 0.4326], ["H", "4c", 0.1227, 0.0314, 0.9798], ["H", "4c", 0.1279, 0.287, 0.8104], ["H", "4c", 0.1206, 0.4942, 0.3848], ["H", "4c", 0.1229, 0.6854, 0.5248], ["H", "4c", 0.1478, 0.0966, 0.3338], ["H", "4c", 0.1652, 0.4602, 0.1008], ["H", "4c", 0.1812, 0.6713, 0.8716], ["H", "4c", 0.2273, 0.6158, 0.5307], ["H", "4c", 0.2416, 0.1357, 0.1443], ["H", "4c", 0.2473, 0.3699, 0.0284], ["O", "4c", 0.0467, 0.2869, 0.8607], ["O", "4c", 0.1393, 0.2956, 0.5676], ["O", "4c", 0.1958, 0.9481, 0.7585]], "relaxed_in": "r²SCAN+rVV10", "starting_structure": "a measured one from the Crystallography Open Database"}, "ground_state": {"method": "r²SCAN+rVV10", "program": "dft", "energy_above_hull_meV_per_atom": 192, "magnetic_order": "none"}, "notes_on_the_results": {"notes": ["Without the coupling, neither edge is a threefold level that lies clear of the other bands, so no split-off energy is given.", "Spins at the valence edge: the band's two branches lie within 1 meV of each other. The edge lies 0.167 Å⁻¹ from the zone-boundary point k = (0.5, 0.5, −0.5), where time reversal makes them meet, and 3.3 meV higher than the band there. That is more than the splitting, so the edge has been moved by something else, and no linear coefficient describes it.", "Spins at the conduction edge: the band's two branches lie within 1 meV of each other. Near Γ they have no splitting that is linear in k, or one with a coefficient under 0.05 eV Å.", "The remaining notes are on the crystal's structure and ground state.", "Its volume ends 8% smaller than in the measured structure from which it began. The calculation leaves out thermal and zero-point expansion."]}, "run_times": {"this_property": ["r²SCAN single point, 2 runs (64 atoms): 7 s (20 k-points) and 21 s (80 k-points) on 16 vCPUs (AMD EPYC).", "r²SCAN single point with band energies, 2 runs (64 atoms, 20 k-points): 18 s (bands at 20 k-points) and 32 s (bands at 62 k-points) on 16 vCPUs (AMD EPYC).", "r²SCAN+SOC single point with band energies (64 atoms, 20 k-points, with a search for the band edges over many further k-points): 1.8 min on 16 vCPUs (AMD EPYC).", "Together these used 49 vCPU-minutes."]}}